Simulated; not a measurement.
{"film": "amorphous In–Ga–Zn oxide (In:Ga:Zn = 10:1:1)", "defect": "an oxygen vacancy", "series": "Oxygen vacancies in amorphous In–Ga–Zn oxide (In:Ga:Zn = 10:1:1), from site to site", "method": "Plane-wave PAW DFT in our DFT code, at the one k-point (¼, ¼, ¼) and at the film's own fixed lattice. r²SCAN found the structures, with the middle of a smooth cutoff at 330 eV in the searches and then at 540 eV. HSE06, DD-PBE0 and HISS are single points at those structures, at 510 eV. DD-PBE0 has 1/ε∞ = 0.25 of exact exchange, by the film's calculated ε∞, and HISS is a double range-separated hybrid. An even number of electrons was relaxed without spin, and then tested for a lower magnetic state in r²SCAN, but in the hybrids only at saddles with a narrow gap. \"HSE06, relaxed\" is no single point, but has each structure converged again in HSE06. At each charge DFT relaxed starting structures about the site, and for a full shell that stayed there a learned potential proposed more. The lowest form at the site was taken, which needn't be the lowest in the cell. Where hops were searched, it then settled, step by step, into any lower minimum that it reaches with its electrons kept, either over less than 0.2 eV or, if that minimum is no hop away, by a way no higher than its lowest hop. Values are for the settled form unless they say otherwise. A vacancy lies at that O site of the perfect film which is left over when all O are matched to those by the least movement, so it can move while trapped electrons stay on some of the same metals. An ionised one often settles at another site, and its main level then includes that move. Annealing, which wasn't done, would let an ionised one find lower sites and the glass close up further about it, and so raise its levels. A formation energy has the Fermi level at the conduction edge, counts O from ½O₂ and H from ½H₂ at rest, and has Kumagai and Oba's correction for a charge's images. A level (q/q′) is the Fermi level at which those charges tie. Levels are counted from the same method's conduction edge in the perfect cell, with its atoms at rest, so a negative one is in the gap and a positive one in the band. That edge is at Γ, from a 2×2×2 mesh. Electrons that spread over more than a quarter of the atoms are the band's, and give no value. Atoms' shares and charges, lengths and harmonic wavenumbers are r²SCAN's. A free energy adds the ideal gas and three modes for each atom that comes or goes, and no other change in the film's vibrations or edges. To see whether the glass itself had relaxed, each full shell's form was undone, with any missing O put back in the best of up to 25 holes. A form one hop away wasn't, and may include such a gain. It's the end of one of the lowest few hops, and others may end lower. In, Ga and Zn count as bonded to O within 2.65, 2.35 and 2.5 Å, and to H within 2.45, 2.2 and 2.25. A bond to O is broken or made if it passes that by 0.15 Å on both sides. Coordinates are in Å from the O, the vacant site, the H or the middle of two H.", "film's_making": "The film is modelled by 7 cubic, periodic and stoichiometric cells of 177 atoms, with no surface and no hydrogen of their own. A learned potential cooled each from a melt, at 30 K/ps from 1,900 to 700 K, at no pressure. Most compositions were cooled more slowly, but those like this one then tend to crystallise. 1 more of this film's cells was dropped for beginning to crystallise. r²SCAN relaxed the cells to zero pressure, though a cube keeps a shear stress of about 1 GPa, and aged them: it put a vacancy (neutral, and +2) or a proton at each O, or a hydride beside each metal atom, relaxed, undid that and relaxed again, and kept any form that was over 0.04 eV lower with no O–O or metal–metal bond. A wider search can still find lower ones. A sputtered or ALD film isn't made so, and its structure may differ.", "known_errors": "At 34 sites r²SCAN's search was repeated with twice the effort and another seed. Of their 60 forms, 49 kept their energy within 0.05 eV. Seven came out lower, by up to 0.4 eV (about 30% of r²SCAN's gap), and four higher, by up to 0.75. Forms in five compositions were relaxed again in cells eight times as large, in r²SCAN at the lower cutoff and with no new search. Some bare vacancies then gave their electrons to the band, and fell by 0.4 to 1.5 eV (30% of r²SCAN's gap or more), so the small cell can hold forms that a film wouldn't. They were all three neutral ones whose filled level lay within 0.3 eV of the conduction edge, three of 13 from there to 0.7, and seven of nine at +1 within 0.6, but none of 13 deeper forms. With electrons kept at the defect, 39 levels moved by 0.05 eV (root mean square; 4% of that gap), and 81 formation energies by 0.06, but 20 others, in which more than five atoms move over 0.5 Å, by 0.18 (15%). At the same structures, 16 r²SCAN levels differed in VASP by 0.04 eV, and 40 formation energies by 0.07 (root mean squares; 3 and 5% of the gap). From each method's conduction edge, 29 levels lay on average 0.57 eV higher in r²SCAN than in the RPA with G₀W₀'s edge, and 0.40 higher in HSE06 (19 and 14% of G₀W₀'s gap). DD-PBE0's and HISS's differed from the RPA's by 2 and 5% of it (root mean squares), though their gaps are 17% wider. Where the ionised vacancy barely stays at its site, how far it settles depends on the search. ", "lab_check": "We found no measured thermodynamic level or formation energy of this defect in an amorphous film, so those and their trends with composition are unchecked. In crystalline ZnO, each method makes the vacancy deep, with no stable +1 charge, as is observed. Its filled level's depth there was 32% (1.0 eV) less than its absorption peak's energy in HSE06, which misses our bar of 0.8 eV, and 9 to 11% less in DD-PBE0 and HISS. With no bar set, 53 neutral vacancies' filled levels in amorphous InGaZnO₄ were compared with the mean optical depths of states in two sorts of transistor, which were put down to vacancies only by comparison with DFT. On average HSE06's were 17 and 31% too shallow, DD-PBE0's 36 and 13% too deep, and HISS's within 15%. HSE06's gap of amorphous InGaZnO₄ is 21% under measured ones, and DD-PBE0's and HISS's are 8 to 9% over.", "cell": {"atoms": "In60 Ga6 Zn6 O105", "side_Å": 13.24, "film's_density_g/cm³": 6.57}, "site": "cell 3, site 85 (In3), an O that was chosen at random, apart from its cell's others, but its defect then led to a lower form of the cell, in which it needn't be a typical one", "that_O_in_the_perfect_film": {"its_metals_(and_how_many_O_each_has)": "In at 2.06 Å (5 O), In at 2.10 Å (5 O), In at 2.22 Å (6 O)", "Bader_charge_e": -1.29, "electron's_potential_energy_over_the_mean_at_O_eV": 0.05, "atoms_within_3.5_Å_xyz": "O 0.00 0.00 0.00; In -1.01 1.22 -1.31; In 1.26 0.54 1.58; In 0.55 -1.63 -1.41; O 0.24 -1.13 2.41; In -1.82 -0.56 2.12; O -0.06 -0.14 -2.86; O -2.75 -1.27 0.38; O 1.84 -2.55 0.00; O 0.52 2.45 -2.05; O -1.68 2.82 -0.17; O 0.89 2.63 1.81; O 2.54 -0.85 -1.97; O 3.22 0.10 1.09; O -1.35 -2.48 -1.95"}, "cell's_gap_eV": {"r²SCAN": 1.04, "HSE06": 2.08, "DD-PBE0": 2.76, "HISS": 2.99, "HSE06, relaxed": 2.12}, "calculated_static_permittivity_in_the_correction": 14.6, "charges": [{"charge": "+2", "starting_structures": "23, of which 23 went to another place or bonding", "has_settled_at_another_O_site": {"its_metals_(and_how_many_O_each_has)": "In at 2.13 Å (5 O), In at 2.14 Å (5 O), In at 2.16 Å (5 O), In at 2.22 Å (6 O)", "Bader_charge_e": -1.27, "electron's_potential_energy_over_the_mean_at_O_eV": -0.06}, "from_the_chosen_site_Å": 2.67, "film's_change": {"furthest_move": "O by 2.39 Å", "move_over_0.5_Å": "8 O", "bonds_broken": "8 In–O and 1 Ga–O", "bonds_made": "8 In–O, 1 Ga–O and 1 Zn–O"}, "atoms_within_3.5_Å_xyz": "O -0.65 1.31 0.73; O 1.70 -0.40 0.31; In 1.12 1.57 -0.63; In 0.74 -1.93 -0.65; In 0.70 0.22 2.17; In -2.22 0.61 -0.38; O -0.21 0.92 -2.18; O -0.43 -1.67 2.19; O -1.13 -2.61 -0.59; O 1.62 2.11 1.65; O -2.99 -1.10 0.69; O 1.71 -1.56 -2.43; Ga -1.83 -2.64 1.24", "formation_energy_eV": {"r²SCAN": 1.75, "HSE06": 1.79, "DD-PBE0": 2.41, "HISS": 2.89, "HSE06, relaxed": 1.82}, "of_which_the_images'_correction_in_r²SCAN_eV": 0.25, "a_lower_form_one_hop_away": {"hop": "the vacancy moves", "barrier_in_r²SCAN_eV": 0.98, "formation_energy_eV": {"r²SCAN": 1.54, "HSE06": 1.61, "DD-PBE0": 2.23, "HISS": 2.57, "HSE06, relaxed": 1.7}}, "formation_energy_at_the_chosen_site,_before_it_settles_eV": {"r²SCAN": 2.63, "HSE06": 2.8, "DD-PBE0": 3.42, "HISS": 4.04, "HSE06, relaxed": 2.85}}, {"charge": "+1", "starting_structures": "6, of which 4 gave electrons to the conduction band", "trapped_electrons": {"of_the_highest_filled_level": "In with 3 O has 26% (and gains 0.51 e), In with 4 O has 10% (and gains 0.21 e)", "closest_of_those_metals": "In–In at 3.20 Å, against 3.74 in the perfect film"}, "film's_change": {"furthest_move": "O by 0.97 Å", "move_over_0.5_Å": "3 O and 1 In", "bonds_broken": "2 In–O", "bonds_made": "2 In–O"}, "trapped_electrons'_Kohn–Sham_level_eV": {"r²SCAN": -0.96, "HSE06": -1.57, "DD-PBE0": -2.23, "HISS": -2.25}, "formation_energy_eV": {"r²SCAN": 3.63, "HSE06": 3.73, "DD-PBE0": 4.05, "HISS": 4.7}, "of_which_the_images'_correction_in_r²SCAN_eV": 0.11}, {"charge": "0", "starting_structures": "34, of which 9 gave electrons to the conduction band", "trapped_electrons": {"of_the_highest_filled_level": "In with 3 O has 22% (and gains 0.75 e), In with 4 O has 12% (and gains 0.38 e)", "closest_of_those_metals": "In–In at 2.87 Å, against 3.74 in the perfect film"}, "film's_change": {"furthest_move": "O by 1.01 Å", "move_over_0.5_Å": "3 O and 1 In", "bonds_broken": "2 In–O", "bonds_made": "2 In–O"}, "atoms_within_3.5_Å_xyz": "In 1.07 0.63 0.89; In -0.86 1.15 -1.18; O 0.32 -0.82 2.29; In 0.69 -1.87 -1.73; O 0.04 -0.20 -2.79; O -2.60 -1.18 0.43; In -1.85 -0.51 2.28; O 1.78 -2.43 -0.04; O -1.62 2.83 -0.17; O 0.53 2.44 -2.13; O 0.92 2.53 1.89; O 3.13 0.16 1.03; O -2.54 0.36 -2.26; O -1.31 -2.52 -1.96; O 2.64 -0.92 -2.08", "trapped_electrons'_Kohn–Sham_level_eV": {"r²SCAN": -0.78, "HSE06": -1.38, "DD-PBE0": -2.03, "HISS": -1.96, "HSE06, relaxed": -1.43}, "formation_energy_eV": {"r²SCAN": 3.1, "HSE06": 2.93, "DD-PBE0": 2.95, "HISS": 3.49, "HSE06, relaxed": 2.93}}], "level_(+2/0)_from_the_conduction_edge_eV": {"r²SCAN": 0.68, "HSE06": 0.57, "DD-PBE0": 0.27, "HISS": 0.3, "HSE06, relaxed": 0.55}, "that_level_with_the_lower_forms_one_hop_away_eV": {"r²SCAN": 0.78, "HSE06": 0.66, "DD-PBE0": 0.36, "HISS": 0.46, "HSE06, relaxed": 0.62}, "stable_charge_at_the_conduction_edge,_before_any_hop": {"r²SCAN": "+2", "HSE06": "+2", "DD-PBE0": "+2", "HISS": "+2", "HSE06, relaxed": "+2"}, "those_methods_agree_on_it": true, "levels_with_every_charge_at_the_chosen_site_eV": {"(+2/0)": {"r²SCAN": 0.23, "HSE06": 0.07, "DD-PBE0": -0.24, "HISS": -0.28, "HSE06, relaxed": 0.04}, "(+2/+1)": {"r²SCAN": 1.0, "HSE06": 0.93, "DD-PBE0": 0.63, "HISS": 0.66}, "(+1/0)": {"r²SCAN": -0.53, "HSE06": -0.8, "DD-PBE0": -1.11, "HISS": -1.21}}, "correlation_energy_U_there,_the_second_electron's_level_less_the_first's_eV": {"r²SCAN": -1.53, "HSE06": -1.73, "DD-PBE0": -1.74, "HISS": -1.87}, "notes": ["Adding this defect and undoing it lowered the cell by 0.40 eV in r²SCAN, so the search began again from the lower cell, in which the chosen O may have moved, and all values are counted from that.", "At charge +1, in relaxed HSE06, the electrons lie in the conduction band, so there is no value.", "At charge +1, the program warns of gap_may_close in relaxed HSE06.", "At charge +1, relaxing in HSE06 led to another structure, with a move of 0.9 Å, so that has no value."], "note_on_the_runs": "A run of rough relaxations has up to four, with the time of all and the steps of the longest.", "run_times": ["rough r²SCAN relaxations of a search, in our DFT code, 58 runs (176 to 177 atoms): 64 to 804 s each on 8 vCPUs (AMD EPYC, Intel Xeon).", "relaxations with a learned potential, and not DFT, 3 runs (176 atoms): 8 to 11 s each on one shared H100.", "r²SCAN relaxation and single point, in our DFT code, 8 runs (176 to 177 atoms): 222 to 716 s each on 8 vCPUs (AMD EPYC, Intel Xeon).", "rough r²SCAN relaxations of a search, in our DFT code, 14 runs (176 to 177 atoms): 146 to 2,564 s each on 4 vCPUs (AMD EPYC, Intel Xeon).", "single points in HSE06, DD-PBE0, HISS, with the search for lower states, in our DFT code, 2 runs (176 atoms): 74 to 226 s each on one H100.", "HSE06 relaxation and single point, in our DFT code, 2 runs (176 atoms): 33 to 59 s each on one H100.", "single points in HSE06, DD-PBE0, HISS, with the search for lower states, in our DFT code, 3 runs (176 to 177 atoms): 1,164 to 2,030 s each on 16 vCPUs (Intel Xeon).", "HSE06 relaxation and single point, in our DFT code, 3 runs (176 to 177 atoms): 542 to 973 s each on 16 vCPUs (AMD EPYC, Intel Xeon).", "the molecule O₂ in each method, in our DFT code (2 atoms): 82 s on one H200.", "r²SCAN force constants by finite differences, in our DFT code (177 atoms): 363 s on 8 vCPUs (Intel Xeon).", "single points in r²SCAN, HSE06, DD-PBE0, HISS, with the search for lower states, in our DFT code (177 atoms): 3,734 s on 32 vCPUs (AMD EPYC).", "single points in HSE06, with the search for lower states, in our DFT code (177 atoms): 1,734 s on 32 vCPUs (Intel Xeon)."]}